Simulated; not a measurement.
{"formula": "La4CoAl", "space_group": "F-43m", "property": "electric field gradients and quadrupole couplings", "method": {"name": "r²SCAN", "program": "dft", "known_error": "In our tests on 74 crystals, none a known magnet or with a U, 83 quadrupole couplings lay typically 10% from the measured ones, but small ones can be far off, and in four salts with nearly degenerate d orbitals Fe's Mössbauer splittings were mostly 1.6 to 3 times too large."}, "notes": ["The gradients are for atoms at rest. Vzz is the tensor's principal value of largest size. A coupling is the size of eQVzz/h, for the isotope's tabulated quadrupole moment Q (Stone, IAEA, INDC(NDS)-0833, 2021). A site's number counts its element's sites in the structure's order.", "At La1, La2, La3 and Co, a coarser mesh of k-points may change the gradient by up to a quarter, or by 0.04 × 10²¹ V/m² where it is small.", "The gradients are those of the magnetic state, whose order, uneven filling of the orbitals or slight distortion can give a site a gradient or an asymmetry that the structure's symmetry forbids. Where it makes a site's atoms differ, the largest is given. An NQR line leaves out the hyperfine field of that order, which would split it.", "The remaining notes are on the crystal's structure and ground state.", "r²SCAN puts the magnetic metals Cr, Fe and Co too low in energy beside many of their compounds, so one that has been made can seem unstable, most of all where that element is among its competing phases."], "caution": "The crystal's structure or ground state is in some doubt; see the notes after the results.", "structure": {"cell": {"a": 13.896}, "sites": [["La", "16e", 0.0977, 0.0977, 0.0977], ["La", "24f", 0.311, 0, 0], ["La", "24g", 0.556, 0.25, 0.25], ["Co", "16e", 0.8879, 0.8879, 0.8879], ["Al", "16e", 0.3228, 0.3228, 0.3228]], "relaxed_in": "r²SCAN", "starting_structure": "a guess, made by putting other elements into a known structure and scaling its cell"}, "values": {"sites": {"La1": {"Vzz_1e21_V_per_m2": -12.3, "asymmetry": 0.0, "isotope": "139La", "quadrupole_coupling_size_MHz": 61.1, "highest_NQR_line_MHz": 13.1}, "La2": {"Vzz_1e21_V_per_m2": -5.58, "asymmetry": 0.16, "isotope": "139La", "quadrupole_coupling_size_MHz": 27.8, "highest_NQR_line_MHz": 5.94}, "La3": {"Vzz_1e21_V_per_m2": -7.2, "asymmetry": 0.05, "isotope": "139La", "quadrupole_coupling_size_MHz": 35.9, "highest_NQR_line_MHz": 7.69}, "Co": {"Vzz_1e21_V_per_m2": 4.22, "asymmetry": 0.0, "isotope": "59Co", "quadrupole_coupling_size_MHz": 42.8, "highest_NQR_line_MHz": 9.18}, "Al": {"Vzz_1e21_V_per_m2": 0.24, "asymmetry": 0.0, "Vzz_axis": "along ⟨111⟩", "isotope": "27Al", "quadrupole_coupling_size_MHz": 0.85, "highest_NQR_line_MHz": 0.255}}}, "ground_state": {"method": "r²SCAN", "program": "dft", "energy_above_hull_meV_per_atom": 41, "magnetic_order": "ferromagnetic"}, "notes_on_the_results": {"notes": ["Among the atoms of Al, Vzz lies along 4 different directions.", "By Löwdin's projections, Al's p orbital along the axis of Vzz holds 0.73 electrons, and the two across it 0.76 each on average. These counts move charge from anions to cations, so they compare only between sites with like neighbours, and to about 0.03 electron. In our tests an imbalance of under 0.2 electron followed the gradient poorly.", "The remaining notes are on the crystal's structure and ground state.", "DFT often gives a metal weak moments that the real one lacks, so this one's may not be real."]}, "run_times": {"this_property": ["r²SCAN single point with electric field gradients, 2 runs (24 atoms, spin-polarised): 3.0 min (5×5×5 k-mesh) and 3.2 min (7×7×7 k-mesh) on 16 vCPUs (Intel Xeon).", "r²SCAN single point (24 atoms, 128 k-points, spin-polarised): 2.3 min on 16 vCPUs (Intel Xeon).", "Together these used 2.3 vCPU-hours."]}}